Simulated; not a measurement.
{"material": "amorphous SiO₂/largely crystalline HfO₂ with an oxide layer of 75% Sc and 25% Ga", "family": "dipole layers between amorphous silica and largely crystalline hafnia", "design": {"dopant": "Ga", "codopant": "Sc", "share": 75}, "added_cations_1e14_per_cm2": {"Ga": 1.81, "Sc": 5.44}, "method": "Learned potentials made this structure. NEP89 quenched the two films, and PET-MAD relaxed them, and then, with every mass set to 25 u, melted the middle of the stack at 5000 K, held it at 3200 K for 4.5 ps, cooled it to 1400 K in 9 ps and then to 100 K, and relaxed it. r²SCAN at 500 eV (PAW, Γ point, dipole correction) then relaxed it for up to 12 steps, towards 0.12 eV/Å. Atoms tagged 0 stayed where the potentials put them, and those tagged 2 moved as one body. The undoped stacks' and crystalline oxides' values were calculated beforehand in the DFT code, with the same PAW files. A threshold shift is the vacuum step of a blank, which is the same stack with a layer of HfO₂, less this stack's.", "check_against_measurements": "This method missed its check: for six elements, differences between mean shifts were 0.32 V off, where 0.25 was allowed and predicting no change gives 0.44. That supports a large change's direction, and not its size. The other quantities are unchecked. No measured shift was compared for Ga. Measured with Sc alone, in other stacks: −0.05 V for a whole film of its oxide, with fixed charge taken out (Adachi et al., ECS Transactions 11(4), 157, 2007).", "limits": "There is no silicon channel, gate metal or fixed charge, and the layer was put at the interface by hand. The potentials have no explicit long-range electrostatics. PET-MAD's energies favour large dipoles more than r²SCAN's do, so it probably exaggerates differences between layers. The slab's free faces can set its gap. The melt's height is fixed by an assumed volume for each oxide, which the added thickness mostly repeats.", "note": "This is one small glass. Its step scatters from glass to glass by 0.6 to 1.2 V, depending on the layer, so only the mean of many is a prediction. A state's shares are as the DFT code divides it among the atoms, and another division would give other shares.", "zero_of_the_shifts": "The blank only adds HfO₂ to HfO₂, which should shift nothing, yet its vacuum step lies 0.26 ± 0.05 V from that of the stack with no layer, for an unknown cause. So the zero of these shifts is unsure by about that much, and those from the blank were mostly more negative than the measured ones. This layer's mean shift is negative from the blank and positive from the stack with no layer, so the calculation doesn't show which way it moves a threshold.", "threshold_shift_of_all_cells_V": {"mean": -0.206, "standard_error": 0.065, "cells": 125, "mean_from_the_stack_with_no_layer": 0.062}, "r2SCAN": {"vacuum_step_hafnia_less_silica_eV": -1.573, "slab_gap_eV": 4.19, "highest_filled_state_shares": {"O": 0.92, "Si": 0.0, "Hf": 0.05, "Sc": 0.02, "Ga": 0.0}, "lowest_empty_state_shares": {"O": 0.4, "Si": 0.0, "Hf": 0.56, "Sc": 0.04, "Ga": 0.0}, "threshold_shift_V": -0.016, "largest_force_left_eV_per_angstrom": 0.333, "dopants": {"Ga": {"effective_coordination_number": 3.77, "oxygen_bond_angstrom": 1.83, "share_of_its_oxygens_on_Si": 0.88, "share_of_its_oxygens_on_Hf": 0.0}, "Sc": {"effective_coordination_number": 4.34, "oxygen_bond_angstrom": 2.032, "share_of_its_oxygens_on_Si": 0.46, "share_of_its_oxygens_on_Hf": 0.54}}, "Si_O_Si_bridges": 39, "oxygens_on_one_Si": 18, "O_O_bonds": 0}, "structure_from_the_learned_potentials": {"cell_angstrom": [10.5, 10.5, 28.0], "elements": "O Si O O Si O O O O O O O Si Si O O Si Si O O Si O O O O O O Si Si O Si Si O Si Si Si O Si O O O Si Si O O O O O Si Si O O Si Si O O O O O O Si O O O O Si O O O O Si O O O O Hf O O Hf O O O O O O O Hf O O O O O O Hf O O O O Hf O O O Hf Hf O O Hf Hf O O O O O O O O Hf O Hf O Hf Hf O Hf O Hf O Hf O Hf Hf O Hf O O Hf O Hf Hf O O Hf O Hf O Sc O O Sc Sc O O O O O O Ga O Sc O Sc Sc O Ga", "tags": "11101010001001110000010010011111101100010101111100010010000101001011001012222211221111222121212211221211112221111112122212222121211121212221121111111111111111111111", "positions_angstrom": [[3.944, 4.077, 10.307], [4.757, 1.073, 13.143], [0.007, 1.756, 9.848], [10.174, 3.996, 5.007], [0.885, 4.332, 14.496], [6.128, 1.006, 5.485], [5.106, 1.965, 9.365], [4.032, 7.667, 8.108], [0.287, 7.834, 7.323], [8.171, 8.088, 7.672], [5.502, 7.542, 11.866], [9.475, 1.37, 5.398], [5.433, 10.312, 6.379], [3.906, 3.128, 8.985], [9.985, 8.531, 9.646], [9.157, 0.768, 11.781], [9.619, 8.668, 8.072], [2.504, 10.096, 6.641], [2.319, 4.42, 5.385], [2.261, 8.677, 5.838], [0.765, 8.012, 5.778], [6.997, 6.829, 9.822], [1.303, 0.606, 6.268], [10.314, 9.224, 5.168], [0.082, 6.363, 11.166], [5.412, 8.695, 6.061], [7.575, 3.194, 5.309], [3.37, 3.722, 11.792], [5.267, 9.106, 11.444], [3.922, 5.971, 17.486], [6.799, 6.589, 11.458], [9.085, 1.87, 10.584], [10.363, 4.243, 9.54], [4.936, 7.294, 6.804], [8.982, 2.796, 15.599], [1.564, 1.94, 10.293], [6.409, 2.52, 7.611], [6.594, 1.3, 8.672], [6.242, 6.45, 7.251], [2.525, 2.238, 9.046], [8.523, 5.543, 8.231], [0.595, 7.767, 10.584], [10.264, 0.127, 6.052], [7.878, 1.422, 9.591], [4.048, 1.055, 14.608], [6.748, 9.717, 11.203], [6.544, 5.051, 11.934], [3.423, 4.928, 12.788], [9.132, 2.937, 5.715], [0.816, 5.0, 5.639], [6.099, 10.469, 7.862], [2.05, 7.82, 9.899], [6.217, 2.586, 5.986], [9.75, 4.507, 8.104], [1.711, 3.287, 11.36], [9.269, 3.171, 7.319], [0.504, 5.069, 7.237], [4.152, 6.164, 5.928], [0.719, 6.55, 5.075], [4.301, 9.204, 10.155], [3.755, 4.588, 6.158], [10.131, 4.025, 15.616], [2.544, 9.824, 8.233], [3.454, 4.271, 7.722], [0.56, 8.521, 12.044], [7.463, 6.754, 8.244], [7.907, 3.234, 14.536], [1.889, 0.664, 11.19], [3.888, 0.28, 6.238], [4.923, 3.544, 5.66], [3.223, 8.632, 9.117], [9.679, 10.195, 7.515], [0.858, 2.579, 17.391], [2.577, 2.512, 20.973], [10.351, 2.504, 21.168], [3.981, 7.753, 21.463], [2.609, 0.755, 22.924], [7.861, 0.756, 22.925], [10.298, 4.333, 17.815], [8.87, 5.921, 17.362], [10.345, 6.0, 21.172], [7.855, 4.255, 22.939], [1.131, 0.732, 19.183], [6.418, 4.421, 18.624], [4.701, 7.414, 15.394], [3.417, 2.279, 17.132], [9.228, 4.251, 21.464], [2.605, 4.252, 22.934], [0.17, 0.749, 22.983], [1.888, 5.433, 15.026], [2.568, 5.998, 20.976], [4.555, 10.066, 12.564], [7.818, 5.998, 20.978], [7.621, 6.0, 18.932], [7.828, 2.514, 20.978], [10.352, 9.499, 21.164], [6.054, 2.339, 17.335], [3.656, 7.82, 19.301], [1.319, 2.503, 22.556], [7.858, 7.751, 22.929], [8.941, 7.756, 19.26], [5.416, 7.758, 22.993], [4.84, 7.942, 17.226], [2.259, 1.315, 15.432], [1.174, 8.013, 18.628], [8.938, 4.211, 19.369], [3.981, 4.255, 21.463], [6.57, 2.506, 22.56], [5.098, 9.503, 21.171], [9.581, 1.291, 15.555], [8.9, 0.849, 19.249], [8.118, 7.049, 12.314], [9.201, 9.535, 17.296], [3.713, 4.103, 19.234], [8.946, 9.488, 13.601], [0.166, 7.752, 22.988], [4.794, 3.956, 17.324], [5.421, 0.755, 22.986], [9.233, 7.749, 21.46], [5.414, 4.255, 22.992], [7.581, 9.466, 18.729], [3.987, 0.756, 21.459], [2.606, 7.751, 22.931], [6.565, 6.004, 22.564], [5.102, 2.507, 21.17], [7.392, 2.498, 18.867], [5.094, 6.006, 21.177], [2.381, 9.588, 18.85], [2.576, 9.502, 20.975], [2.45, 6.055, 18.83], [10.128, 7.538, 17.38], [1.576, 2.855, 14.419], [1.318, 9.499, 22.556], [1.23, 4.276, 19.232], [7.828, 9.502, 20.976], [10.222, 0.915, 17.717], [0.164, 4.25, 22.99], [9.238, 0.751, 21.458], [6.568, 9.503, 22.558], [3.704, 0.806, 19.339], [6.463, 0.676, 19.188], [1.314, 5.999, 22.56], [6.241, 9.578, 17.207], [2.318, 2.498, 18.915], [6.426, 1.342, 13.048], [10.096, 9.788, 15.208], [4.136, 2.359, 12.323], [1.202, 0.073, 14.167], [0.517, 10.459, 12.358], [7.178, 3.41, 12.743], [6.445, 7.548, 18.572], [8.829, 3.254, 11.428], [0.935, 5.941, 17.419], [0.012, 4.86, 13.195], [10.2, 7.775, 15.342], [3.645, 9.584, 17.287], [7.702, 10.389, 12.582], [1.187, 10.418, 16.708], [9.789, 7.243, 13.176], [8.721, 2.779, 17.263], [3.821, 5.758, 14.624], [5.026, 0.655, 17.722], [4.902, 4.375, 15.462], [0.018, 4.51, 11.323]]}, "structure_after_r2SCAN": {"cell_angstrom": [10.5, 10.5, 28.0], "elements": "O Si O O Si O O O O O O O Si Si O O Si Si O O Si O O O O O O Si Si O Si Si O Si Si Si O Si O O O Si Si O O O O O Si Si O O Si Si O O O O O O Si O O O O Si O O O O Si O O O O Hf O O Hf O O O O O O O Hf O O O O O O Hf O O O O Hf O O O Hf Hf O O Hf Hf O O O O O O O O Hf O Hf O Hf Hf O Hf O Hf O Hf O Hf Hf O Hf O O Hf O Hf Hf O O Hf O Hf O Sc O O Sc Sc O O O O O O Ga O Sc O Sc Sc O Ga", "tags": "11101010001001110000010010011111101100010101111100010010000101001011001012222211221111222121212211221211112221111112122212222121211121212221121111111111111111111111", "positions_angstrom": [[3.997, 4.122, 10.252], [4.695, 1.133, 13.147], [0.06, 1.678, 10.204], [10.174, 3.996, 5.007], [0.606, 4.426, 14.335], [6.128, 1.006, 5.485], [5.118, 1.968, 9.381], [4.032, 7.667, 8.108], [0.287, 7.834, 7.323], [8.171, 8.088, 7.672], [5.421, 7.649, 11.838], [9.475, 1.37, 5.398], [5.433, 10.312, 6.379], [3.91, 3.137, 8.97], [9.981, 8.675, 9.645], [8.994, 0.832, 11.846], [9.619, 8.668, 8.072], [2.504, 10.096, 6.641], [2.319, 4.42, 5.385], [2.261, 8.677, 5.838], [0.765, 8.012, 5.778], [6.94, 6.886, 9.784], [1.303, 0.606, 6.268], [10.314, 9.224, 5.168], [-0.121, 6.396, 10.906], [5.412, 8.695, 6.061], [7.575, 3.194, 5.309], [3.418, 3.843, 11.745], [5.164, 9.198, 11.39], [3.441, 6.255, 17.218], [6.655, 6.644, 11.392], [9.009, 1.909, 10.623], [10.293, 4.083, 9.538], [4.936, 7.294, 6.804], [8.59, 3.027, 15.349], [1.686, 1.941, 10.378], [6.409, 2.52, 7.611], [6.594, 1.3, 8.672], [6.242, 6.45, 7.251], [2.52, 2.253, 9.041], [8.523, 5.543, 8.231], [0.525, 7.785, 10.548], [10.264, 0.127, 6.052], [7.939, 1.395, 9.513], [3.83, 1.16, 14.519], [6.609, 9.848, 11.068], [6.297, 5.113, 11.76], [3.349, 5.123, 12.644], [9.132, 2.937, 5.715], [0.816, 5.0, 5.639], [6.099, 10.469, 7.862], [1.996, 7.803, 9.884], [6.217, 2.586, 5.986], [9.75, 4.507, 8.104], [1.895, 3.208, 11.426], [9.269, 3.171, 7.319], [0.504, 5.069, 7.237], [4.152, 6.164, 5.928], [0.719, 6.55, 5.075], [4.203, 9.244, 10.125], [3.755, 4.588, 6.158], [9.778, 4.216, 15.393], [2.544, 9.824, 8.233], [3.454, 4.271, 7.722], [0.47, 8.53, 12.018], [7.463, 6.754, 8.244], [7.514, 3.507, 14.311], [2.076, 0.602, 11.168], [3.888, 0.28, 6.238], [4.923, 3.544, 5.66], [3.171, 8.606, 9.098], [9.679, 10.195, 7.515], [0.359, 2.842, 17.237], [2.052, 2.798, 20.718], [9.826, 2.79, 20.913], [3.456, 8.04, 21.208], [2.084, 1.041, 22.669], [7.336, 1.042, 22.67], [9.827, 4.606, 17.584], [8.405, 6.198, 17.121], [9.82, 6.286, 20.918], [7.33, 4.541, 22.684], [0.638, 0.993, 18.974], [5.928, 4.7, 18.394], [4.321, 7.731, 15.147], [2.957, 2.539, 16.9], [8.703, 4.537, 21.209], [2.08, 4.538, 22.679], [-0.354, 1.035, 22.728], [1.575, 5.576, 14.821], [2.044, 6.284, 20.721], [4.45, 10.159, 12.512], [7.294, 6.284, 20.723], [7.13, 6.273, 18.674], [7.303, 2.8, 20.723], [9.827, 9.785, 20.91], [5.594, 2.618, 17.094], [3.175, 8.125, 19.025], [0.794, 2.789, 22.301], [7.333, 8.038, 22.674], [8.438, 8.032, 19.03], [4.892, 8.044, 22.738], [4.372, 8.238, 16.973], [1.99, 1.382, 15.257], [0.7, 8.28, 18.442], [8.436, 4.483, 19.113], [3.456, 4.541, 21.208], [6.045, 2.792, 22.306], [4.573, 9.789, 20.917], [9.174, 1.515, 15.303], [8.406, 1.131, 19.001], [7.974, 6.994, 12.262], [8.746, 9.797, 17.062], [3.212, 4.399, 18.988], [8.637, 9.394, 13.506], [-0.358, 8.038, 22.733], [4.332, 4.231, 17.1], [4.896, 1.041, 22.731], [8.708, 8.036, 21.206], [4.889, 4.541, 22.737], [7.105, 9.746, 18.471], [3.462, 1.043, 21.205], [2.081, 8.038, 22.676], [6.04, 6.29, 22.309], [4.577, 2.793, 20.916], [6.922, 2.778, 18.607], [4.57, 6.292, 20.922], [1.902, 9.881, 18.578], [2.051, 9.788, 20.72], [1.975, 6.334, 18.574], [9.674, 7.803, 17.209], [1.314, 2.963, 14.35], [0.793, 9.785, 22.301], [0.739, 4.566, 19.008], [7.303, 9.788, 20.721], [9.75, 1.182, 17.506], [-0.361, 4.536, 22.735], [8.713, 1.037, 21.203], [6.043, 9.79, 22.303], [3.214, 1.074, 19.082], [5.984, 0.949, 18.936], [0.789, 6.285, 22.305], [5.787, 9.86, 16.952], [1.832, 2.778, 18.677], [6.357, 1.267, 13.167], [9.777, 10.032, 15.019], [4.422, 2.616, 12.381], [0.891, 0.222, 13.958], [0.461, 10.53, 12.064], [6.712, 3.425, 12.551], [5.965, 7.818, 18.303], [8.55, 3.307, 11.332], [0.473, 6.207, 17.184], [-0.215, 4.857, 13.004], [9.952, 8.028, 15.223], [3.172, 9.9, 16.985], [7.521, 10.419, 12.511], [0.762, 10.658, 16.542], [9.532, 7.484, 13.196], [8.269, 3.028, 16.998], [3.5, 6.023, 14.428], [4.577, 0.937, 17.465], [4.6, 4.675, 15.276], [-0.396, 4.639, 11.22]]}, "run_times": ["melt and quench of 2 cells with the learned potential PET-MAD, 64 runs (164 atoms): 4,152 to 5,146 s each on 4 vCPUs (AMD EPYC).", "r²SCAN relaxation, 127 runs (164 atoms): 97 to 1,127 s each on 16 vCPUs (AMD EPYC, Intel Xeon).", "HSE06 single point, 4 runs (164 atoms): 407 to 981 s each on 16 vCPUs (AMD EPYC, Intel Xeon)."]}